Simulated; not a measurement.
{"formula": "K2ZrTe3O12", "space_group": "R-3m", "property": "orbital make-up of the electronic states", "method": {"name": "r²SCAN, with Löwdin's projections of the states", "program": "our DFT code", "known_error": "In our tests on 61 crystals, our DFT code and VASP agreed within 0.05 eV on a centre and 1 point on a share nine times in ten, but another choice of orbitals often changes a share by 10 to 60% of itself, and typically moves a centre by 0.1 eV, or by 0.3 for an early metal's d and 0.7 for a metal's p."}, "notes": ["Our DFT code projects the states on free atoms' orbitals, made orthogonal by Löwdin's method, and our own script averages over energy, so counts and shares are approximate.", "A shell's centre is the mean energy of the middle 80% of its filled states, over all its element's atoms, and its marks are the means around their 10% and 90% points. Its count includes its share of the bonds, so a formally empty shell has one too.", "What a shell has below the lowest energy that is counted, as in the 2s bands of N, O and F, is left out, so its count can be short.", "Energies are from the valence-band top, and states are counted down to −12 eV, or −17 for K 3p and Te 5s. A shell may have gaps between its marks, so its centre is a mean and needn't be a level. Weight in a distant band can pull a mark far out, and the centre too.", "The shares of the highest filled and the lowest empty state are means over any states that are degenerate with them. Those within 0.3 eV can differ, since a flatter band nearby can outweigh that state.", "The rest of the states lies in shells that aren't named, such as most elements' outer s, or in no orbital, as between the atoms. Most metals' empty p shells aren't projected on, so their neighbours' counts and shares take in part of that weight.", "These states are calculated without spin–orbit coupling, which would split Te 5p.", "The remaining notes are on the crystal's structure and ground state.", "The gap in r²SCAN is typically 20 to 30% too narrow, by our tests."], "values": {"filled_shells": {"K 3p": {"electrons_per_atom": 6.0, "centre_eV": -11.7, "lower_mark_eV": -11.7, "upper_mark_eV": -11.7}, "Zr 4d": {"electrons_per_atom": 1.8, "centre_eV": -3.05, "lower_mark_eV": -6.1, "upper_mark_eV": -1.0}, "Te 5s": {"electrons_per_atom": 0.6, "centre_eV": -9.65, "lower_mark_eV": -10.9, "upper_mark_eV": -6.2}, "Te 5p": {"electrons_per_atom": 1.2, "centre_eV": -5.59, "lower_mark_eV": -8.3, "upper_mark_eV": -3.2}, "O 2p": {"electrons_per_atom": 5.0, "centre_eV": -2.22, "lower_mark_eV": -6.0, "upper_mark_eV": -0.5}}, "shares_within_0.3_eV_of_the_valence_band_top_percent": {"O 2p": 97, "Zr 4d": 1, "the rest": 1}, "shares_within_0.3_eV_of_the_conduction_band_bottom_percent": {"O 2p": 40, "Te 5s": 32, "Zr 4d": 8, "the rest": 20}, "shares_of_the_highest_filled_state_percent": {"O 2p": 99, "the rest": 1}, "shares_of_the_lowest_empty_state_percent": {"O 2p": 38, "Te 5s": 32, "Zr 4d": 8, "the rest": 22}}, "structure": {"cell": {"a": 7.216, "c": 18.129}, "sites": [["K", "6c", 0, 0, 0.3747], ["Zr", "3a", 0, 0, 0], ["Te", "9d", 0.5, 0, 0.5], ["O", "18h", 0.1319, 0.8681, 0.1877], ["O", "18h", 0.1354, 0.8646, 0.9342]], "relaxed_in": "r²SCAN", "starting_structure": "a calculated one from the Alexandria database"}, "ground_state": {"method": "r²SCAN", "program": "our DFT code", "energy_above_hull_meV_per_atom": 0, "magnetic_order": "none"}, "notes_on_the_results": {"notes": ["The highest energy at which K 3p holds most of the states is −11.66 eV, and the next band begins 0.65 eV above that."]}, "run_times": {"this_property": ["Our DFT code, r²SCAN single point with density of states (18 atoms, 5×5×5 k-mesh, 10×10×10 k-mesh for the density of states): 15 s on 16 vCPUs (AMD EPYC)."]}}